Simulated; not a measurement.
{"formula": "MnPd5Au2", "space_group": "Pbam", "property": "relaxed structure and formation energy", "method": {"name": "r²SCAN", "program": "dft", "known_error": "On magnetic metals in our tests, it missed measured formation enthalpies by 0.08 eV per atom and volumes by 2% on average. Its competing phases and elements may have used any of our builds. Put on one zero, their energies agreed within 0.13 meV per atom in nine of ten, but about one magnetic run in fifty ended in another state."}, "notes": ["A learned potential took the relaxation's first steps, and DFT finished it. No distortion of lower symmetry was looked for, except any that an order of spins or orbitals brings, so the crystal may be unstable against one.", "The values with spin–orbit coupling rest on a further run, with no atom moved and the spins started along c. All the others leave it out.", "The hull is built from a list of measured and predicted phases of these elements, in the same method. Most of those were relaxed by a learned potential and then loosely by DFT, which in a few left the potential's cell as it was.", "In our tests the cohesive energies of 22 transition metals missed by 0.4 eV per atom on average, and a compound carries its elements' errors in proportion.", "The states at the Fermi level are averaged over about 0.1 eV.", "A label such as Pd1 counts that element's sites, in the structure's order.", "The formation energy is relative to antiferromagnetic δ-Mn (lower in r²SCAN than its usual form), fcc Pd (ferromagnetic in r²SCAN, unlike the real metal; the moments lower that metal by about 10 meV per Pd atom) and fcc Au.", "Our list of phases has no other structure of this formula, so none was compared.", "r²SCAN can give a metal moments that are too large, or that the real one lacks, and can choose the wrong order."], "values": {"formation_energy_eV_per_atom": -0.249, "energy_above_hull_meV_per_atom": 0, "cohesive_energy_eV_per_atom": 4.07, "band_gap_eV": 0.0, "states_at_fermi_level_per_eV_per_atom": 0.54, "unenhanced_sommerfeld_coefficient_mJ_per_K2_per_mol_of_atoms": 1.28, "density_g_per_cm3": 13.12, "volume_Å3_per_atom": 15.52, "magnetic_order": "antiferromagnetic", "kind_of_order_is_decided_in_this_method": true, "net_moment_μB_per_formula_unit": 0.0, "formation_energy_with_spin_orbit_eV_per_atom": -0.256, "band_gap_with_spin_orbit_eV": 0.0, "states_at_fermi_level_with_spin_orbit_per_eV_per_atom": 0.56, "dimensions_of_bonding": 3, "is_polar": false, "nearest_neighbours_Å": {"Mn–Pd": 2.76, "Pd–Au": 2.77}, "neighbours": {"Mn": "8 Pd (2 at 2.76, 4 at 2.77 and 2 at 2.79 Å) and 4 Au at 2.82 Å [cuboctahedron]", "Pd1": "2 Mn at 2.79 Å, 4 Au at 2.79 Å and 6 Pd (4 at 2.81 and 2 at 2.82 Å) [cuboctahedron]", "Pd2": "1 Mn at 2.76 Å, 4 Au (2 at 2.78 and 2 at 2.82 Å) and 7 Pd at 2.79 to 2.84 Å [cuboctahedron]", "Pd3": "4 Au at 2.77 to 2.81 Å, 2 Mn at 2.77 Å and 6 Pd (2 at 2.80, 2 at 2.81 and 2 at 2.84 Å) [cuboctahedron]", "Au": "10 Pd at 2.77 to 2.82 Å and 2 Mn at 2.82 Å [cuboctahedron]"}, "shortest_distances_of_other_pairs_Å": {"Au–Au": 3.91, "Mn–Mn": 3.99}, "lowest_mixture_of_other_formulas": [{"formula": "MnPd3Au2", "space_group": "Cmmm", "share_of_atoms": 0.375, "formation_energy_eV_per_atom": -0.315, "structure_is_by_analogy": true}, {"formula": "MnPd5", "space_group": "Cmmm", "share_of_atoms": 0.375, "formation_energy_eV_per_atom": -0.261, "structure_is_by_analogy": true}, {"formula": "PdAu", "space_group": "I4_1/amd", "share_of_atoms": 0.25, "formation_energy_eV_per_atom": -0.111, "structure_is_from": "our own calculations"}], "energy_above_that_mixture_meV_per_atom": -5}, "structure": {"cell": {"a": 5.584, "b": 11.154, "c": 3.987}, "sites": [["Mn", "2a", 0, 0, 0], ["Pd", "2c", 0, 0.5, 0], ["Pd", "4g", 0.006, 0.2471, 0], ["Pd", "4h", 0.2421, 0.8778, 0.5], ["Au", "4h", 0.2443, 0.6257, 0.5]], "relaxed_in": "r²SCAN", "before_relaxation": {"source": "a guess, made by putting other elements into another crystal's structure, and relaxing or resizing it with learned potentials", "space_group": "Pbam", "cell": {"a": 5.597, "b": 11.16, "c": 3.993}, "sites": [["Mn", "2a", 0, 0, 0], ["Pd", "2c", 0, 0.5, 0], ["Pd", "4g", 0.0081, 0.2464, 0], ["Pd", "4h", 0.2404, 0.8782, 0.5], ["Au", "4h", 0.2417, 0.6262, 0.5]]}}, "notes_on_the_results": {"notes": ["The relaxed crystal is itself among the listed phases, one built by analogy with a form of Mg₂MnPd₅."]}, "run_times": {"relaxation_and_ground_state": ["The learned potential PET-OMat, first guess at the structure, which DFT may not use (16 atoms): 10 s on 4 vCPUs (AMD EPYC).", "r²SCAN single point (16 atoms, 32 k-points, spin-polarised): 49 s on 4 vCPUs (Intel Xeon).", "r²SCAN single point, 13 runs (spin-polarised): from 22 s (16 atoms, 160 k-points, light settings) to 2.4 min (32 atoms, 84 k-points, light settings) on 16 vCPUs, summing to 12 min.", "r²SCAN relaxation, 2 runs (16 atoms, spin-polarised): 52 s (180 k-points, 5 steps) and 2.1 min (378 k-points, 4 steps) on 16 vCPUs (Intel Xeon).", "r²SCAN single point with band energies (16 atoms, 378 k-points, bands at 257 k-points, spin-polarised): 4.1 min on 16 vCPUs (Intel Xeon).", "r²SCAN single point with density of states (16 atoms, 108 k-points, 864-point k-mesh for the density of states, spin-polarised): 65 s on 16 vCPUs (Intel Xeon).", "r²SCAN+SOC single point with density of states (16 atoms, 108 k-points, 864-point k-mesh for the density of states): 4.0 min on 16 vCPUs (Intel Xeon).", "Together these used 6.4 vCPU-hours."]}}